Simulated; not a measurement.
{"formula": "Ba5Al2As6", "space_group": "Pbam", "property": "Bader charges", "method": {"name": "r²SCAN+rVV10, with Bader's analysis of the density", "program": "our DFT code", "known_error": "In our tests on over 100 crystals, our DFT code's and VASP's mean charges of an element differed by 0.01 e in the median, and by about 0.3 e at most, in perchlorates, where our DFT code's match a calculation with all the electrons."}, "notes": ["Sites are numbered by element in the order of the structure's list, and are given only where an element's atoms differ by 0.05 e or more.", "A Bader charge is not an oxidation state: in a salt it's usually smaller, and in an alloy it also counts how the atoms share the space.", "Our own script averages the atoms' charges, and gives any maximum of the density on a bond between two like atoms of a non-metal or metalloid to those atoms."], "caution": "The crystal's structure or ground state is in some doubt; see the notes after the results.", "values": {"mean_charges_e": {"Ba": 1.31, "Al": 1.73, "As": -1.67}, "charges_of_unlike_sites_e": {"Ba1": 1.35, "Ba2": 1.3, "Ba3": 1.3, "As1": -1.86, "As2": -1.26, "As3": -1.89}, "mean_basin_volumes_Å3": {"Ba": 27.8, "Al": 10.7, "As": 39.7}}, "structure": {"cell": {"a": 12.706, "b": 14.295, "c": 4.393}, "sites": [["Ba", "2a", 0, 0, 0], ["Ba", "4g", 0.0866, 0.2559, 0], ["Ba", "4g", 0.1746, 0.5084, 0], ["Al", "4h", 0.1766, 0.7046, 0.5], ["As", "4g", 0.1608, 0.7996, 0], ["As", "4h", 0.0021, 0.412, 0.5], ["As", "4h", 0.1648, 0.102, 0.5]], "relaxed_in": "r²SCAN+rVV10", "starting_structure": "a calculated one from the Alexandria database"}, "ground_state": {"method": "r²SCAN+rVV10", "program": "our DFT code", "energy_above_hull_meV_per_atom": 66, "magnetic_order": "none"}, "notes_on_the_results": {"notes": ["The remaining notes are on the crystal's structure and ground state.", "In r²SCAN+rVV10, a gap as narrow as this crystal's is often half the real one, or less."]}, "run_times": {"this_property": ["Our DFT code, r²SCAN+rVV10 single point with Bader charges (26 atoms, 60 k-points): 22 s on 16 vCPUs (AMD EPYC)."]}}